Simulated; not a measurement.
{"formula": "YMg14Fe", "space_group": "Amm2", "property": "relaxed structure and formation energy", "method": {"name": "r²SCAN", "program": "dft", "known_error": "On magnetic metals in our tests, it missed measured formation enthalpies by 0.08 eV per atom and volumes by 2% on average. Its competing phases and elements may have used any of our builds. Put on one zero, their energies agreed within 0.13 meV per atom in nine of ten, but about one magnetic run in fifty ended in another state."}, "notes": ["A learned potential took the relaxation's first steps, and DFT finished it. No distortion of lower symmetry was looked for, except any that an order of spins or orbitals brings, so the crystal may be unstable against one.", "The hull is built from a list of measured and predicted phases of these elements, in the same method. Most of those were relaxed by a learned potential and then loosely by DFT, which in a few left the potential's cell as it was.", "In our tests the cohesive energies of 22 transition metals missed by 0.4 eV per atom on average, and a compound carries its elements' errors in proportion.", "The states at the Fermi level are averaged over about 0.1 eV.", "A label such as Mg1 counts that element's sites, in the structure's order.", "The formation energy is relative to hcp Y (ferromagnetic in r²SCAN, unlike the real metal; the moments lower that metal by about 40 meV per Y atom), hcp Mg and ferromagnetic bcc Fe.", "The relaxed crystal is itself among the listed phases, one from the Materials Project.", "r²SCAN puts the magnetic metals Cr, Fe and Co too low in energy beside many of their compounds, so one that has been made can seem unstable, most of all where that element is among its competing phases. In our tests, the formation energies of CoSb, Co₂P, Zr₂Co, HfCo₂, FeGe, FeSi and Cr₃Si lay about 0.1 to 0.2 eV per atom above measured ones, but those of Pt's alloys with Cr or Fe (CrPt₃, FePt, FePt₃ and Fe₃Pt) lay about as far below.", "r²SCAN can give a metal moments that are too large, or that the real one lacks, and can choose the wrong order."], "caution": "Some of these results are doubtful; see the notes after them.", "structure": {"cell": {"a": 10.236, "b": 6.235, "c": 11.308}, "sites": [["Y", "2a", 0, 0, 0], ["Mg", "2b", 0.5, 0, 0.0122], ["Mg", "2b", 0.5, 0, 0.5092], ["Mg", "4c", 0.2277, 0, 0.3577], ["Mg", "4c", 0.2593, 0, 0.8463], ["Mg", "4d", 0, 0.24, 0.7477], ["Mg", "4e", 0.5, 0.2453, 0.2609], ["Mg", "8f", 0.2494, 0.2466, 0.5978], ["Fe", "2a", 0, 0, 0.5192]], "relaxed_in": "r²SCAN", "before_relaxation": {"source": "a calculated one from the Alexandria database", "space_group": "Amm2", "cell": {"a": 10.268, "b": 6.199, "c": 11.329}, "sites": [["Y", "2a", 0, 0, 0], ["Mg", "2b", 0.5, 0, 0.0171], ["Mg", "2b", 0.5, 0, 0.5135], ["Mg", "4c", 0.2209, 0, 0.3657], ["Mg", "4c", 0.2602, 0, 0.8493], ["Mg", "4d", 0, 0.2414, 0.7488], ["Mg", "4e", 0.5, 0.245, 0.2647], ["Mg", "8f", 0.2467, 0.2461, 0.602], ["Fe", "2a", 0, 0, 0.5249]]}}, "values": {"formation_energy_eV_per_atom": 0.069, "energy_above_hull_meV_per_atom": 95, "cohesive_energy_eV_per_atom": 1.98, "band_gap_eV": 0.0, "states_at_fermi_level_per_eV_per_atom": 0.47, "unenhanced_sommerfeld_coefficient_mJ_per_K2_per_mol_of_atoms": 1.11, "density_g_per_cm3": 2.23, "volume_Å3_per_atom": 22.55, "magnetic_order": "ferromagnetic", "kind_of_order_is_decided_in_this_method": false, "net_moment_μB_per_formula_unit": 2.43, "dimensions_of_bonding": 3, "is_polar": true, "nearest_neighbours_Å": {"Mg–Fe": 2.96, "Mg–Mg": 2.99, "Y–Fe": 3.13}, "neighbours": {"Y": "2 Fe at 3.13 Å and 10 Mg at 3.17 to 3.24 Å [anticuboctahedron]", "Mg1": "12 Mg at 3.10 to 3.26 Å [anticuboctahedron]", "Mg2 and Mg6": "12 Mg at 3.06 to 3.36 Å [anticuboctahedron]", "Mg3": "1 Fe at 2.96 Å and 11 Mg at 3.10 to 3.36 Å [anticuboctahedron]", "Mg4": "11 Mg at 3.09 to 3.25 Å and 1 Y at 3.17 Å [anticuboctahedron]", "Mg5": "2 Fe at 2.99 and 3.47 Å, 8 Mg at 2.99 to 3.24 Å and 2 Y at 3.22 and 3.24 Å [anticuboctahedron]", "Mg7": "10 Mg at 3.06 to 3.34 Å, 1 Fe at 3.11 Å and 1 Y at 3.20 Å [anticuboctahedron]", "Fe": "10 Mg at 2.96 to 3.47 Å and 2 Y at 3.13 Å [anticuboctahedron]"}, "lowest_mixture_of_other_formulas": [{"formula": "Mg", "share_of_atoms": 0.656}, {"formula": "Y2Mg7", "space_group": "Cmcm", "share_of_atoms": 0.281, "formation_energy_eV_per_atom": -0.092, "structure_is_by_analogy": true}, {"formula": "Fe", "share_of_atoms": 0.062}], "energy_above_that_mixture_meV_per_atom": 95}, "notes_on_the_results": {"notes": ["Learned potentials relaxed some other structures of this formula and put them higher, and DFT didn't calculate them, so one may still be lower. The nearest is in space group P-6m2, and is estimated to lie about 15 meV per atom higher.", "The magnetic order is undecided, since the lowest states are too close to rank with confidence."]}, "run_times": {"relaxation_and_ground_state": ["The learned potential PET-OMat, first guess at the structure, which DFT may not use (16 atoms): 12 s on 4 vCPUs (Intel Xeon).", "r²SCAN single point, 2 runs (16 atoms): 18 s (32 k-points, spin-polarised) and 24 s (108 k-points, light settings) on 4 vCPUs.", "r²SCAN single point, 13 runs (spin-polarised): from 11 s (16 atoms, 144 k-points, light settings) to 3.4 min (32 atoms, 324 k-points) on 16 vCPUs, summing to 16 min.", "r²SCAN relaxation, 3 runs (spin-polarised): from 55 s (16 atoms, 120 k-points, 5 steps) to 3.3 min (32 atoms, 324 k-points, 4 steps) on 16 vCPUs (Intel Xeon), summing to 5.6 min.", "r²SCAN single point with band energies (16 atoms, 648 k-points, bands at 134 k-points, spin-polarised): 87 s on 16 vCPUs (Intel Xeon).", "Together these used 6.1 vCPU-hours."]}}